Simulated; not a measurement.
{"formula": "Cu3ScO6", "space_group": "Cmmm", "property": "band gap", "method": {"name": "HSE06, without phonons or spin–orbit coupling", "program": "dft", "known_error": "In our tests on nine magnetic oxides of copper, HSE06's gap was always wider than the measured one, by 1.4 eV on average."}, "notes": ["Whether the gap is direct is judged in the zone of the magnetic cell, which is twice as large as the crystal's primitive cell and folds its bands.", "HSE06 can hold up moments and open a false gap in a compound of more than divalent copper that is really a metal.", "The remaining notes are on the crystal's structure and ground state.", "r²SCAN can choose the wrong magnetic order, or give one to a crystal that really has none."], "structure": {"cell": {"a": 6.753, "b": 9.57, "c": 3.137}, "sites": [["Cu", "2a", 0, 0, 0], ["Cu", "4f", 0.25, 0.25, 0.5], ["Sc", "2b", 0.5, 0, 0], ["O", "4j", 0, 0.3525, 0.5], ["O", "8p", 0.1984, 0.1263, 0]], "relaxed_in": "r²SCAN", "starting_structure": "a calculated one from the Alexandria database"}, "values": {"band_gap_eV": 1.81, "gap_type": "direct", "least_direct_gap_eV": 1.81}, "ground_state": {"method": "r²SCAN", "program": "dft", "energy_above_hull_meV_per_atom": 51, "band_gap_eV": 0.47, "magnetic_order": "antiferromagnetic"}, "run_times": {"this_property": ["HSE06 single point with band energies (20 atoms, 45 k-points, bands at 8 k-points, spin-polarised): 44 s on 16 vCPUs (AMD EPYC)."]}}